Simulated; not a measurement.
{"formula": "Y5PtSb2", "space_group": "Pnma", "property": "Mössbauer parameters", "of": {"nucleus": "121Sb"}, "method": {"name": "r²SCAN+rVV10", "program": "dft", "known_error": "In our tests its isomer shifts missed 16 measured ones by 0.5 mm/s on average, and its quadrupole couplings missed 83 measured ones of various elements, three of them Sb's, by 10% in the median."}, "notes": ["The parameters are for atoms at rest. Velocities are for the γ ray of 37.13 keV. The coupling is eQVzz, for the ground level's tabulated quadrupole moment Q of −543 mb (Stone, IAEA, INDC(NDS)-0833, 2021).", "The hyperfine field rests on the calculated magnetic order, leaves out its orbital and dipolar parts, and isn't given as a value. At Sb in Pd₂MnSb it was 15% too large (Phys. Rev. C 13, OSTI 7362589).", "The isomer shift is against InSb, from the density at the nucleus by a straight line that is fitted to the measured shifts of 16 sites. In our tests that line put InSb itself at +0.47 mm/s, and not at zero. How well it ranks similar crystals hasn't been tested.", "Spin–orbit coupling is left out, which can move the gradients at and beside Pt and Sb. In our tests it moved some heavy elements' by next to nothing, and Bi's in Bi₂Se₃ by over half.", "The gradients are those of the magnetic state, whose order, uneven filling of the orbitals or slight distortion can give a site a gradient or an asymmetry that the structure's symmetry forbids.", "Where the asymmetry is near 1, the signs and Vzz's axis say little."], "caution": "The crystal's structure or ground state is in some doubt; see the notes after the results.", "values": {"sites": {"Sb": {"isomer_shift_mm_per_s": 1.77, "quadrupole_coupling_mm_per_s": 2.27, "Vzz_1e21_V_per_m2": -5.17, "asymmetry": 0.85, "Vzz_axis": "at 44° to its shortest bond (to Y)", "contact_hyperfine_field_T": null}}}, "structure": {"cell": {"a": 12.261, "b": 8.846, "c": 7.988}, "sites": [["Y", "4c", -0.0002, 0.25, 0.0461], ["Y", "4c", 0.2118, 0.25, 0.3319], ["Y", "4c", 0.3053, 0.25, 0.8622], ["Y", "8d", 0.0712, 0.0437, 0.6799], ["Pt", "4c", 0.4883, 0.25, 0.0777], ["Sb", "8d", 0.1732, 0.5072, 0.0606]], "relaxed_in": "r²SCAN+rVV10", "starting_structure": "a calculated one from the Materials Cloud three-dimensional crystals database, as copied in the data set Massive Atomic Diversity"}, "ground_state": {"method": "r²SCAN+rVV10", "program": "dft", "energy_above_hull_meV_per_atom": 0, "magnetic_order": "ferromagnetic", "kind_of_order_is_decided_in_this_method": false}, "notes_on_the_results": {"notes": ["At Sb the calculation gives a contact hyperfine field of −1.2 T, counted as positive along the crystal's net spin moment.", "By Löwdin's projections, Sb's valence shell holds 1.50 s and 3.97 p electrons, of which the p orbital along the axis of Vzz holds 1.33 electrons, and the two across it 1.32 each on average. These counts move charge from anions to cations, so they compare only between sites with like neighbours, and to about 0.03 electron. In our tests an imbalance of under 0.2 electron followed the gradient poorly. In a few test crystals an s electron was worth about −19 mm/s of shift, and a p electron +1.", "The remaining notes are on the crystal's structure and ground state.", "The magnetic order is undecided, since no order with opposed spins was tried. DFT often gives a metal weak moments that the real one lacks, so this one's may not be real."]}, "run_times": {"this_property": ["r²SCAN+rVV10 single point with electric field gradients, 2 runs (32 atoms, spin-polarised): 2.4 min (72 k-points) and 2.9 min (120 k-points) on 16 vCPUs (AMD EPYC).", "r²SCAN+rVV10 single point (32 atoms, 96 k-points, spin-polarised): 5.1 min on 16 vCPUs (AMD EPYC).", "Together these used 2.8 vCPU-hours."]}}